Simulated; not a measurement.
{"formula": "C22H46N6S2", "space_group": "P-1", "property": "band gap", "method": {"name": "HSE06, without phonons or spin–orbit coupling, but for the values that name the coupling", "program": "dft", "known_error": "In our tests on crystals of molecules or rare-gas atoms, HSE06's gap was 2 to 4.6 eV narrower than our G₀W₀'s and 3.8 narrower than one measured band gap, though 0.3 above one edge of absorption."}, "notes": ["Coordinates of k are in the reciprocal axes of the conventional cell."], "structure": {"cell": {"a": 7.346, "b": 9.462, "c": 9.157, "alpha": 84.48, "beta": 76.93, "gamma": 80.67}, "sites": [["C", "2i", 0.0054, 0.2966, 0.1208], ["C", "2i", 0.1185, 0.8022, 0.9177], ["C", "2i", 0.1731, 0.3633, 0.576], ["C", "2i", 0.1876, 0.3023, 0.0036], ["C", "2i", 0.1773, 0.2047, 0.6277], ["C", "2i", 0.2002, 0.1098, 0.4982], ["C", "2i", 0.3034, 0.7998, 0.8032], ["C", "2i", 0.3127, 0.398, 0.045], ["C", "2i", 0.3432, 0.5465, 0.4343], ["C", "2i", 0.4257, 0.0656, 0.2575], ["C", "2i", 0.4651, 0.4081, 0.6307], ["H", "2i", 0.0401, 0.2591, 0.2299], ["H", "2i", 0.073, 0.5947, 0.8659], ["H", "2i", 0.0425, 0.9117, 0.9216], ["H", "2i", 0.0439, 0.1896, 0.7049], ["H", "2i", 0.0765, 0.1347, 0.4468], ["H", "2i", 0.0917, 0.387, 0.4878], ["H", "2i", 0.0988, 0.4316, 0.6689], ["H", "2i", 0.1532, 0.3405, 0.8949], ["H", "2i", 0.1474, 0.7707, 0.0296], ["H", "2i", 0.2076, -0.0034, 0.5373], ["H", "2i", 0.2467, 0.5105, 0.046], ["H", "2i", 0.2645, 0.1934, -0.0103], ["H", "2i", 0.2577, 0.6274, 0.5113], ["H", "2i", 0.2696, 0.5438, 0.3434], ["H", "2i", 0.2743, 0.8276, 0.6907], ["H", "2i", 0.2887, 0.1692, 0.6902], ["H", "2i", 0.3383, 0.3659, 0.1574], ["H", "2i", 0.3818, 0.6905, 0.8007], ["H", "2i", 0.3874, 0.934, 0.9422], ["H", "2i", 0.3839, 0.484, 0.7145], ["H", "2i", 0.4273, 0.2198, 0.4006], ["H", "2i", 0.4497, 0.3918, 0.9668], ["H", "2i", 0.4853, 0.3021, 0.6883], ["N", "2i", 0.3608, 0.4044, 0.5128], ["N", "2i", 0.3701, 0.1316, 0.3868], ["N", "2i", 0.4155, 0.9009, 0.8355], ["S", "2i", 0.3043, 0.943, 0.2133]], "relaxed_in": "r²SCAN+rVV10", "starting_structure": "a measured one from the Crystallography Open Database"}, "values": {"band_gap_eV": 5.18, "gap_type": "indirect, but nearly direct", "valence_top_at": "zone-boundary point k = (0, 0, 0.5)", "conduction_bottom_at": "zone-boundary point k = (0.5, 0.5, 0)", "least_direct_gap_eV": 5.2, "least_direct_gap_at": "zone-boundary point k = (0.5, 0.5, 0)", "band_gap_with_spin_orbit_eV": 5.18}, "ground_state": {"method": "r²SCAN+rVV10", "program": "dft", "energy_above_hull_meV_per_atom": 94, "band_gap_eV": 4.28, "magnetic_order": "none"}, "notes_on_the_results": {"notes": ["Spin–orbit coupling doesn't change the gap in r²SCAN on this structure, and so is taken not to change HSE06's.", "The remaining notes are on the crystal's structure and ground state.", "Its volume ends 6% smaller than in the measured structure from which it began. The calculation leaves out thermal and zero-point expansion."]}, "run_times": {"this_property": ["HSE06 single point with band energies (76 atoms, 12 k-points, bands at 7 k-points): 28 s on 32 vCPUs (Intel Xeon).", "r²SCAN single point, 2 runs (76 atoms): 8 s (3×3×3 k-mesh) and 18 s (72 k-points) on 16 vCPUs (AMD EPYC).", "r²SCAN single point with band energies, 3 runs (76 atoms, 3×3×3 k-mesh): from 27 s (bands at 46 k-points) to 34 s (bands at 30 k-points) on 16 vCPUs, summing to 90 s.", "r²SCAN+SOC single point with band energies (76 atoms, 3×3×3 k-mesh, with a search for the band edges over many further k-points): 55 s on 16 vCPUs (Intel Xeon).", "Together these used 61 vCPU-minutes.", "Of these, the runs added for a study of the band edges with spin–orbit coupling (methods run: r²SCAN, r²SCAN+SOC) used 46 vCPU-minutes.", "A calculation may also rest on runs that weren't added for it."]}}